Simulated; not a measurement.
{"material": "amorphous Zn₆₄Mg₃₀Sn₆ oxide", "family": "amorphous oxide semiconductors", "design": {"base": "Zn", "second": "Mg", "second_percent": 30, "third": "Sn", "third_percent": 6, "fourth": null, "fourth_percent": 0}, "nominal_atomic_percent": {"Mg": 14.56, "O": 51.46, "Sn": 2.91, "Zn": 31.07}, "method": "The learned potential PET-MAD-S 1.6 cooled 6 melts of about 102 atoms (starting temperature 2400 to 2700 K) at 53 to 180 K/ps, with its pressure corrected to DFT's, to 45% of their starting temperature, and then to 300 K in a few ps. r²SCAN+rVV10 then relaxed each glass's atoms and volume at 0 K. Springs kept the hot anions from pairing. So fast a quench leaves more disorder than a real glass has, and the composition may really crystallise or unmix. VASP then calculated the cells in r²SCAN+rVV10 at one k-point, without spin. A cell counts as relaxed if no force is over 0.15 eV/Å. A learned potential proposes how the ions follow a strain or a field, and directions in which it slides are pinned. That can leave one cell's modulus a fifth too high. The moduli are Voigt's averages, an upper bound. Neighbours are counted within 1.32 times the cation's usual distance to its three nearest anions, and their means are over the cations. The mean bond length averages each kind of bond's median. The formation energy is from the elements' crystals and molecules, whose runs had their own cutoff and k-meshes, with no correction. The electrons' responses are plain r²SCAN's. ε∞ is from our DFT code, by perturbation theory on a 3×3×3 mesh, with the cells as VASP had relaxed them. The ions' part of κ is VASP's, with Born charges from a finite field at one k-point. The spectrum is VASP's, of independent electrons on a 3×3×3 mesh, with the empty bands raised by HSE06's shift. Tauc's line is fitted where α is 30,000 to 200,000 per cm, and no gap is given where it ends well below the cells' lowest transitions. The index is at 633 nm, from our DFT code's ε∞, with that spectrum's dispersion.", "check_against_measurements": {"summary": "Against measurements on dense films and bulk glasses of oxides and oxynitrides, this method's mean error, and its root-mean-square error in a change, were: density 1% low and 5% (45 cases); Young's modulus 18% low and 21% (29 cases); index 1% high and 3% (34 cases); dielectric constant κ 3% low and 37% (76 cases); Tauc gap 13% low and 23% (31 cases, and 1 with no value). Over amorphous materials of all sorts, they were 1% high and 2% for 50 bond lengths, and 1% high and 13% for 53 coordination numbers. No formation energy or thermal conductivity was compared. Those cases had ε∞ from VASP's finite field at one k-point, so the index and κ with our DFT code's ε∞ haven't been compared with measurements.", "properties": {"density": {"bar": "met", "least_change_taken_as_resolved": "12%"}, "Young's modulus": {"bar": "missed, with an error in a change of 21% (23% among films), against a bar of 11% and 64% for predicting no change", "least_change_taken_as_resolved": "26%"}, "refractive index": {"bar": "missed, with an error in a change of 4.1% among films, against a bar of 3.5% and 19% for predicting no change", "least_change_taken_as_resolved": "7%"}, "dielectric constant κ": {"bar": "missed, with an error in a change of 37% (45% among films), against a bar of 15% and 90% for predicting no change", "least_change_taken_as_resolved": "57%"}, "mean bond length": {"bar": "missed, with an error in a change of 2.7% among films, against a bar of 2% and 22% for predicting no change", "least_change_taken_as_resolved": "4%"}, "mean coordination number": {"bar": "missed, with an error in a change of 13% (15% among films), against a bar of 10% and 69% for predicting no change", "least_change_taken_as_resolved": "17%"}}}, "density_g_per_cm3": {"mean": 4.926, "standard_error": 0.025, "cells": 6}, "youngs_modulus_gpa": {"mean": 103.997, "standard_error": 2.643, "cells": 6}, "refractive_index": {"mean": 2.004, "standard_error": 0.007, "cells": 4}, "static_dielectric_constant": {"mean": 12.126, "standard_error": 0.552, "cells": 4}, "mean_coordination": {"mean": 4.306, "standard_error": 0.03, "cells": 6}, "mean_bond_length_angstrom": {"mean": 1.995, "standard_error": 0.004, "cells": 6}, "formation_energy_ev_per_atom": {"mean": -1.934, "standard_error": 0.008, "cells": 6}, "reuss_lower_bound_on_youngs_modulus_gpa": 95.393, "neighbours": {"Mg": {"O": {"number": 4.629, "median_distance_angstrom": 2.006}}, "O": {"Mg": {"number": 1.308, "median_distance_angstrom": 2.006}, "Sn": {"number": 0.317, "median_distance_angstrom": 2.068}, "Zn": {"number": 2.435, "median_distance_angstrom": 1.979}}, "Sn": {"O": {"number": 5.556, "median_distance_angstrom": 2.068}}, "Zn": {"O": {"number": 4.037, "median_distance_angstrom": 1.979}}}, "notes_on_the_results": {"remarks": ["2 of the 6 melts showed Bragg peaks at first, and ended amorphous only when cooled again, faster.", "HSE06's highest filled and lowest empty levels at Γ, which may be a defect's, lie 2.80, 2.62, 2.51, 2.55 eV apart in the cells. It puts the six levels on each side of the gap 1.23 eV further apart, on average, than r²SCAN does.", "No Tauc gap is given, since the fitted line ends below the cells' lowest transitions.", "The cells' own indices are 1.993, 2.018, 1.992, 2.015, and those cells' mean density is 4.927 g/cm³."]}, "run_times": ["r²SCAN response to a field in our DFT code, 4 runs (99 to 103 atoms): 25 to 33 s each on one H100."]}